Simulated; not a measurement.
{"formula": "Ti2InC", "space_group": "P6_3/mmc", "property": "the elastic constants, and the bulk, shear and Young's moduli, in HSE06+D3", "method": {"name": "small strains in HSE06, starting from the crystal as relaxed in HSE06+D3", "program": "dft", "run_in": "HSE06+D3", "as_run": ["The DFT code strained the relaxed crystal in HSE06+D3. Its stresses are corrected for a coarse k-mesh by runs of r²SCAN+rVV10. r²SCAN has next to no gap there, so that correction is rough."], "in_general": "The crystal is relaxed in HSE06, with D3 dispersion if its ground state is in HSE06+D3 or has layers, chains or molecules, and strained slightly along each independent direction, in its magnetic order. Each cell's atoms are relaxed on a coarse k-mesh, and r²SCAN's change of stress on a fine one corrects for that, except in magnetic, correlated or nearly gapless insulators. The moduli are Hill's means at 0 K. The DFT code relaxes the crystal and each strained cell's atoms, and gives the stresses. Our own scripts combine them and fit the constants.", "caveats": ["Those differ slightly, which adds to the error of any difference between the runs, and can by itself fail a check."]}, "caution": "Some of these results are doubtful; see the notes after them.", "structure": {"cell": {"a": 3.069, "c": 13.869}, "sites": [["Ti", "4f", "1/3", "2/3", 0.5792], ["In", "2c", "1/3", "2/3", 0.25], ["C", "2a", 0, 0, 0]], "relaxed_in": "HSE06+D3", "starting_structure": "a calculated one from the Materials Project"}, "values": {"bulk_modulus_in_HSE06+D3_in_GPa": 162, "shear_modulus_in_HSE06+D3_in_GPa": 128, "Young's_modulus_in_HSE06+D3_in_GPa": 304}, "notes_on_the_results": {"notes": ["The DFT code strained the relaxed crystal in HSE06+D3. Its stresses are corrected for a coarse k-mesh by runs of r²SCAN+rVV10. r²SCAN has next to no gap there, so that correction is rough.", "Elastic constants in GPa (atoms relaxed under strains of about 2%, x along a and y in the plane of a and b): C₁₁ = 358, C₁₂ = 80.1, C₁₃ = 67.3, C₃₃ = 320, C₄₄ = 115.", "A polycrystal, by Hill's mean: bulk modulus 162 GPa, shear modulus 128 GPa, Young's modulus 304 GPa, Poisson's ratio 0.19.", "With 162 k-points on the coarse mesh in place of 128, the bulk and shear moduli are 162 and 129 GPa, and single strains' stiffnesses move by up to 2%.", "Held at the hybrid's lattice and not its own, and with its atoms relaxed, r²SCAN+rVV10 gives a bulk modulus of 178 GPa and a shear modulus of 124 GPa."], "on_the_method": {"caveats": ["With 162 k-points on the coarse mesh in place of 128, the bulk and shear moduli are 162 and 129 GPa, and single strains' stiffnesses move by up to 2%."]}}, "run_times": {"this_calculation": ["r²SCAN+rVV10 relaxation in a fixed cell for the elastic constants, 5 runs (8 atoms, 2,420 k-points): from 22 s (3 steps) to 2.1 min (5 steps) on 16 vCPUs, summing to 5.2 min.", "HSE06+D3 relaxation in a fixed cell for the elastic constants, 4 runs (8 atoms, 128 k-points, 4 steps): 50 s to 2.9 min each on 16 vCPUs, summing to 7.4 min.", "r²SCAN+rVV10 single point for the elastic constants, 8 runs (8 atoms): from 7 s (128 k-points) to 12 s (162 k-points) on 4 vCPUs (Intel Xeon), summing to 78 s.", "r²SCAN+rVV10 single point for the elastic constants, 4 runs (8 atoms, 2,420 k-points): 7 to 27 s each on 16 vCPUs (Intel Xeon), summing to 68 s.", "HSE06+D3 single point for the elastic constants, 4 runs (8 atoms, 162 k-points): 32 to 51 s each on 16 vCPUs, summing to 2.7 min.", "Together these used 4.5 vCPU-hours."]}}